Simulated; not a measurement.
{"formula": "Ba11(CN2)2N6", "space_group": "P4_2/mnm", "property": "Bader charges", "method": {"name": "r²SCAN, with Bader's analysis of the density", "program": "our DFT code", "known_error": "In our tests on over 100 crystals, our DFT code's and VASP's mean charges of an element differed by 0.01 e in the median, and by about 0.3 e at most, in perchlorates, where our DFT code's match a calculation with all the electrons."}, "notes": ["Sites are numbered by element in the order of the structure's list, and are given only where an element's atoms differ by 0.05 e or more.", "A Bader charge is not an oxidation state: in a salt it's usually smaller, and in an alloy it also counts how the atoms share the space.", "Our own script averages the atoms' charges, and gives any maximum of the density on a bond between two like atoms of a non-metal or metalloid to those atoms."], "values": {"mean_charges_e": {"Ba": 1.31, "C": 1.58, "N": -1.76}, "charges_of_unlike_sites_e": {"Ba1": 1.41, "Ba2": 1.37, "Ba3": 1.27, "Ba4": 1.31, "N1": -1.63, "N2": -1.61, "N3": -1.84, "N4": -1.86}, "mean_basin_volumes_Å3": {"Ba": 28.6, "C": 7.4, "N": 21.3}}, "structure": {"cell": {"a": 16.278, "c": 4.1}, "sites": [["Ba", "2a", 0, 0, 0], ["Ba", "4f", 0.175, 0.175, 0], ["Ba", "8i", 0.1184, 0.617, 0], ["Ba", "8i", 0.2914, 0.4812, 0], ["C", "4g", 0.1778, 0.8222, 0], ["N", "4g", 0.124, 0.876, 0], ["N", "4g", 0.2313, 0.7687, 0], ["N", "4g", 0.4039, 0.5961, 0], ["N", "8i", 0.0342, 0.3135, 0]], "relaxed_in": "r²SCAN", "starting_structure": "a calculated one from the Materials Project"}, "ground_state": {"method": "r²SCAN", "program": "our DFT code", "energy_above_hull_meV_per_atom": 29, "magnetic_order": "none"}, "notes_on_the_results": {"notes": ["The remaining notes are on the crystal's structure and ground state.", "At its size, the gap in r²SCAN is typically 20 to 40% too narrow, by our tests, and can be under half the real one."]}, "run_times": {"this_property": ["Our DFT code, r²SCAN single point with Bader charges (46 atoms, 40 k-points): 50 s on 16 vCPUs (AMD EPYC)."]}}